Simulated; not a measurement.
{"film": "amorphous InGaZnO₄ (cooled at 3 K/ps)", "defect": "one added Cl", "series": "Added Cl atoms in amorphous InGaZnO₄ (cooled at 3 K/ps), from site to site", "method": "Plane-wave PAW DFT in our DFT code, at the one k-point (¼, ¼, ¼) and at the film's own fixed lattice. r²SCAN found the structures, with the middle of a smooth cutoff at 330 eV in the searches and then at 540 eV. HSE06, DD-PBE0 and HISS are single points at those structures, at 510 eV. DD-PBE0 has 1/ε∞ = 0.275 of exact exchange, by the film's calculated ε∞, and HISS is a double range-separated hybrid. An even number of electrons was relaxed without spin, and then tested for a lower magnetic state in r²SCAN, but not in the hybrids. \"HSE06, relaxed\" is no single point, but has each structure converged again in HSE06. At each charge DFT relaxed starting structures about the site. Where a first round of those gave a form of the wanted sort, with an even number of electrons, a learned potential proposed more. The lowest form of that sort was taken, which needn't be the lowest in the cell. Where hops were searched, it then settled, step by step, into any lower minimum that it reaches with its charge kept, either over less than 0.2 eV or, if that minimum is no hop away, by a way no higher than its lowest hop. The film wasn't annealed about it. Only the ion Cl⁻ was searched, between the film's atoms or in the place of an O that it pushes out. The first starts lay within about 3.5 Å of the chosen O, and were followed wherever they relaxed to. A formation energy has the Fermi level at the same method's conduction edge, counts Cl from ½Cl₂ at rest, and has Kumagai and Oba's correction for a charge's images. The edges are from a 2×2×2 mesh through Γ. Electrons that spread over more than a quarter of the atoms are the band's, and give no value. Atoms' charges and spins, lengths and harmonic wavenumbers are r²SCAN's, the last with all but the defect's own atoms held. A free energy adds the ideal gases, those atoms' modes and an O₂'s spin states, less the chosen O's three modes for each O of the film that those atoms include or replace, and no other change in the film's vibrations or edges. To see whether the glass itself had relaxed, each of r²SCAN's forms was undone and relaxed, which can miss a gain. A form one hop away wasn't, and may include one. It's the end of a hop that was recorded, and others may end lower. In, Ga and Zn count as bonded to O, F or N within 2.65, 2.35 and 2.5 Å, and to Cl within 0.35 more. Two anions are bonded within 2.1 Å, or 2.3 with Cl. A metal's count of O leaves out an added O₂. Its bond to O is broken or made if it passes that length by 0.15 Å on both sides. Coordinates are in Å from the middle of the defect's anions, or from the O that has most of a lone hole, as are a form's distances to the chosen site and to other forms. The film's change leaves out any atom that is added or taken out, with its bonds.", "film's_making": "The film is modelled by 8 cubic, periodic and stoichiometric cells of 168 atoms, with no surface and no hydrogen of their own. A learned potential cooled each from a melt, at 3 K/ps from 1,900 to 700 K, at no pressure. r²SCAN relaxed the cells to zero pressure, though a cube keeps a shear stress of about 1 GPa, and aged them: it put a vacancy (neutral, and +2) or a proton at each O, or a hydride beside each metal atom, relaxed, undid that and relaxed again, and kept any form that was over 0.04 eV lower with no O–O or metal–metal bond. A wider search can still find lower ones. A sputtered or ALD film isn't made so, and its structure may differ.", "known_errors": "At 30 sites of ten such defects in three compositions, r²SCAN's search was repeated with up to twice the starts and other random shakes. Of their 55 forms, 51 kept their energy within 0.05 eV. The other four differed by 0.3 to 0.5 eV (20 to 35% of r²SCAN's mean gap), two each way, so a search can miss a lower form. In cells four times as large, relaxed again in r²SCAN at the lower cutoff and with no new search, 55 formation energies moved by 0.13 eV, and 39 levels by 0.12 (root mean squares; both about 9% of that gap). Those of charged added O, of two holes and of two trapped electrons moved by up to 0.5. At the same structures, 16 r²SCAN levels differed in VASP by 0.04 eV, and 47 formation energies by 0.08 (root mean squares; 3 and 6% of that gap).", "lab_check": "No energy or level of this defect in an amorphous film was compared with a measurement, so those and their trends with composition are unchecked. In crystals, the enthalpies of making ZnCl₂, GaCl₃ and InCl₃ from their metals' oxides and Cl₂, with O₂ given off, were compared with measured ones, at 298 K and with r²SCAN's harmonic modes. HSE06's were 0.06 eV off for each Cl (a root mean square; 25% of these small enthalpies), within our bar of 0.2 eV, r²SCAN's 28%, DD-PBE0's 24% and HISS's 9%. HSE06's changes between metals were off by 12% of the measured changes, within our bar of 50%. None has dispersion, which would lower these open crystals, so errors may cancel there. HSE06's gap of amorphous InGaZnO₄ is 21% under measured ones, and DD-PBE0's and HISS's are 8 to 9% over.", "cell": {"atoms": "In24 Ga24 Zn24 O96", "side_Å": 12.8, "film's_density_g/cm³": 5.88}, "site": "cell 8, site 93, an O that was chosen at random, apart from its cell's others", "cell's_gap_eV": {"r²SCAN": 1.43, "HSE06": 2.55, "DD-PBE0": 3.5, "HISS": 3.5, "HSE06, relaxed": 2.6}, "calculated_static_permittivity_in_the_correction": 12.8, "charges": [{"charge": "−1", "starting_structures": "45", "it_is": "a chloride ion", "its_anions": [{"atom": "Cl", "its_metals_(and_how_many_O_each_has)": "Zn at 2.41 Å (4 O), In at 2.58 Å (4 O)", "Bader_charge_e": -0.64}], "from_the_chosen_site_Å": 2.79, "film's_change": {"furthest_move": "O by 2.36 Å", "move_over_0.5_Å": "4 O, 1 Ga, 3 Zn and 1 In", "bonds_broken": "2 In–O, 1 Ga–O and 5 Zn–O", "bonds_made": "4 In–O, 1 Ga–O and 4 Zn–O"}, "atoms_within_3.5_Å_xyz": "Cl 0.00 0.00 0.00; Zn -0.66 2.21 -0.72; In -2.25 -1.23 -0.27; O 0.27 -2.49 -1.28; Zn 1.67 0.72 -2.27; O -2.16 -0.01 2.03; O 0.21 -1.95 2.33; O 0.99 2.43 -1.66; O -2.42 1.60 -1.11; Ga 2.00 -2.16 -1.00; O -0.62 2.94 1.11; O 0.68 0.59 3.09; O 2.01 2.20 1.25; Ga -0.79 -0.62 3.09; O -2.17 -0.92 -2.32; O 2.84 -1.71 0.58; O 0.22 -0.16 -3.37; In 2.22 -0.96 2.40", "its_own_atoms'_wavenumbers_cm⁻¹": [244, 199, 181], "formation_energy_eV": {"r²SCAN": -0.26, "HSE06": 0.04, "DD-PBE0": -0.39, "HISS": -0.4, "HSE06, relaxed": 0.01}, "of_which_the_images'_correction_in_r²SCAN_eV": 0.08, "to_add_for_a_free_energy_eV": {"against": "1 bar of Cl₂"}}], "note_on_the_runs": "A run of rough relaxations has up to four, with the time of all and the steps of the longest.", "run_times": ["rough r²SCAN relaxations of a search, in our DFT code, 14 runs (168 to 169 atoms): 63 to 1,969 s each on 4 vCPUs (AMD EPYC, Intel Xeon).", "relaxations with a learned potential, and not DFT (169 atoms): 7 s on one shared H100.", "r²SCAN relaxation and single point, in our DFT code, 3 runs (168 to 169 atoms): 184 to 213 s each on 8 vCPUs (AMD EPYC).", "single points in HSE06, DD-PBE0, HISS, with the search for lower states, in our DFT code (169 atoms): 43 s on one H100.", "HSE06 relaxation and single point, in our DFT code (169 atoms): 25 s on one H100.", "r²SCAN force constants by finite differences, in our DFT code, 2 runs (168 to 169 atoms): 210 to 256 s each on 8 vCPUs (AMD EPYC).", "the molecule Cl₂ in each method, with its modes, in our DFT code (2 atoms): 314 s on 8 vCPUs (Intel Xeon).", "rough r²SCAN relaxations of a search, in our DFT code (168 atoms): 69 s on 8 vCPUs (AMD EPYC).", "single points in HSE06, DD-PBE0, HISS, with the search for lower states, in our DFT code (168 atoms): 41 s on one H200.", "HSE06 relaxation and single point, in our DFT code (168 atoms): 24 s on one H200.", "single points in r²SCAN, HSE06, DD-PBE0, HISS, with the search for lower states, in our DFT code (168 atoms): 112 s on one H200.", "single points in HSE06, with the search for lower states, in our DFT code (168 atoms): 37 s on one H200."]}